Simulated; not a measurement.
{"formula": "MnAl2SeS3", "space_group": "P1", "property": "band gap", "method": {"name": "HSE06, without phonons or spin–orbit coupling", "program": "dft", "known_error": "In our tests on eight chalcogenides of divalent manganese, HSE06 missed the measured gap by 0.3 eV on average, and was about 1 eV too narrow in the one oxide."}, "notes": ["Whether the gap is direct is judged in the zone of the magnetic cell, which is twice as large as the crystal's primitive cell and folds its bands.", "Excitations within a partly filled d shell can absorb light far below this gap.", "The remaining notes are on the crystal's structure and ground state.", "r²SCAN can choose the wrong magnetic order, or give one to a crystal that really has none."], "structure": {"cell": {"a": 5.494, "b": 5.559, "c": 6.439, "alpha": 114.6, "beta": 114.72, "gamma": 90.59}, "sites": [["Mn", "1a", 0, 0, 0], ["Al", "1a", 0.2317, 0.7437, 0.4864], ["Al", "1a", 0.4859, 0.5074, 0.9936], ["Se", "1a", 0.5993, 0.1332, 0.7198], ["S", "1a", 0.1279, 0.6185, 0.7367], ["S", "1a", 0.3711, 0.4015, 0.2495], ["S", "1a", 0.8603, 0.8577, 0.2496]], "relaxed_in": "r²SCAN", "starting_structure": "a calculated one from the Open Quantum Materials Database"}, "values": {"band_gap_eV": 3.67, "gap_type": "indirect", "least_direct_gap_eV": 3.76}, "ground_state": {"method": "r²SCAN", "program": "dft", "energy_above_hull_meV_per_atom": 4, "band_gap_eV": 2.71, "magnetic_order": "antiferromagnetic"}, "run_times": {"this_property": ["HSE06 single point with band energies (14 atoms, 24 k-points, bands at 5 k-points, spin-polarised): 54 s on 16 vCPUs (AMD EPYC)."]}}